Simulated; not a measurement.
{"formula": "SrAu2Ge2", "space_group": "I4/mmm", "property": "Seebeck coefficient against doping and temperature", "of": {"carriers": "electrons"}, "method": {"name": "Boltzmann equation at a constant relaxation time, on HSE06's bands with spin–orbit coupling, as our own script fitted them to its levels and r²SCAN's", "program": "The DFT code and BoltzTraP2 26.3.1", "known_error": "In our tests on five undoped semimetals at 300 K, it had the wrong sign in two, and missed the measured coefficients by 8 to 79 μV/K, while it gave another, Fe₂VAl, a false gap of about 1 eV. In later tests with the DFT code on ScAs and WSi₂, whose bands overlap by over 1 eV, it had the right signs, and missed their small coefficients by up to 7 μV/K. Our only test on a doped crystal whose bands overlap by over 0.1 eV in r²SCAN was Cu₃SbSe₄, which is really a semiconductor, and there it missed measured coefficients by up to 370 μV/K."}, "notes": ["Each mass is that of one parabolic band with as many electrons and the same conductivity or Seebeck coefficient. Those are of the electrons alone, and count the undoped crystal's own among them.", "The values without an axis are for grains of all orientations side by side.", "While one sign of carrier conducts, the coefficient depends on how the relaxation time changes with energy, and not on its length. The second set of values has scattering in proportion to the density of states, which in doped crystals missed measurements by more, nearly always falling short, and sometimes had the wrong sign. Among undoped semimetals it had the measured sign in CoSi, NbP, NbAs, TaAs and ScAs, but on r²SCAN's bands not in Fe₂VAl.", "Doping only moves the Fermi level in the static crystal's bands, which is crude at 10²¹ per cm³. Phonon drag and polarons are left out, and whether the crystal can be so doped or so heated isn't calculated."], "caution": "Some of these results are doubtful; see the notes after them.", "structure": {"cell": {"a": 4.549, "c": 10.365}, "sites": [["Sr", "2a", 0, 0, 0], ["Au", "4d", 0, 0.5, 0.25], ["Ge", "4e", 0, 0, 0.3789]], "relaxed_in": "r²SCAN", "starting_structure": "a measured one from the Crystallography Open Database"}, "values": {"seebeck_coefficient_microvolt_per_K": null}, "ground_state": {"method": "r²SCAN", "program": "dft", "energy_above_hull_meV_per_atom": 0, "magnetic_order": "none"}, "notes_on_the_results": {"notes": ["The interpolation misses further points by about 23 meV, which is more than our check allows. So the figures are only a guide, and aren't counted as this crystal's values.", "The bands are r²SCAN's, corrected by a fit to HSE06's own levels at 54 k-points. Near the edges the fit misses a point that is left out of it by about 12 meV, on average.", "The bands have an overlap of 3.30 eV, against an overlap of 2.92 eV in r²SCAN with spin–orbit coupling. A narrow gap or an overlap can change much with the method, and these results with it.", "Within 0.3 eV of their bottom, the conduction bands have minima at the zone-boundary point k = (0.5, 0.5, 0.5) (2 valleys). Here k is in the reciprocal axes of the conventional cell. Valleys with a barrier of under 15 meV between them count as one.", "BoltzTraP2 interpolated the bands from 783 k-points that symmetry leaves distinct, and misses further points in and around the overlap by about 23 meV.", "If the real crystal has a gap, even HSE06 may leave it too narrow or closed, since the structure was relaxed without one, which can move the bonds that set it.", "The undoped crystal's own electrons and holes change the coefficient by 10 μV/K or more up to 10²¹ per cm³ at 300 K, up to 10²¹ at 600 K and up to 10²¹ at 900 K, and the second set's often at heavier doping and lower temperature too. Those values hang on the overlap, and on giving electrons and holes the same relaxation time.", "The undoped values hang on the overlap, and the coefficient above all on the assumption that electrons and holes have the same relaxation time.", "The highest power factor is sought among the dopings of 10¹⁷ to 10²¹ per cm³ that give the coefficient the carriers' own sign, and leave the Fermi level within 0.5 eV of the overlap. At 300, 600 and 900 K it is still rising at one of those limits. At 300, 600 and 900 K its coefficient is under 100 μV/K in size, so the carriers' own conduction of heat would leave a poor thermoelectric."]}, "run_times": {"this_property": ["r²SCAN+SOC single point with band energies, 10 runs (5 atoms, 512 k-points): from 10 s (bands at 12 k-points) to 29 s (bands at 129 k-points) on 16 vCPUs (AMD EPYC), summing to 3.0 min.", "Gaussian-process model of a hybrid's correction to the bands, 4 runs: 1 to 2 s each on 4 vCPUs (AMD EPYC), summing to 5 s.", "HSE06+SOC single point with band energies, 3 runs (5 atoms, 75 k-points, light settings): from 4.0 min (bands at 12 k-points) to 5.1 min (bands at 18 k-points) on 16 vCPUs (AMD EPYC), summing to 13 min.", "BoltzTraP2, band interpolation and Boltzmann transport (5 atoms, 7 bands, 783 irreducible k-points): 31 s on 4 vCPUs (AMD EPYC).", "BoltzTraP2, band interpolation and search for valleys (5 atoms, 7 bands, 783 irreducible k-points): 24 s on 4 vCPUs (AMD EPYC).", "Together these used 4.4 vCPU-hours."]}}